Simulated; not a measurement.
{"formula": "Y3BiO7", "space_group": "P-1", "property": "point defect", "of": {"defect": "interstitial H"}, "method": {"name": "HSE06 supercell at one k-point, with the atoms held where r²SCAN left them after a search in PBEsol, and corrected for its size", "program": "VASP 6.6.1, with our DFT code for the band gap and the permittivities, and pydefect 0.10.1 for the correction"}, "notes": ["Charges from +1 to −1 were calculated, in a supercell of 66 atoms whose images lie 9.9 Å apart. There, at one mean-value k-point, away from Γ, VASP relaxed eleven defect structures with PBEsol, and then, with r²SCAN, the best at each charge that the defect held. A relaxation stops, often at its first step in the second functional, once it is predicted to gain under 4 meV more in the first or 8 meV in the second, and that gain is counted. One that runs out of steps may have up to 50 meV left. The size correction (after Kumagai and Oba) uses a static permittivity of 15 to 21 by axis.", "Only its likeliest places were calculated, so a lower one may have been missed. Only the nearest neighbours are listed, so longer bonds may be left out.", "In such a compound of Bi, HSE06's gap may be too wide as well as too narrow, and the levels' depths err with it.", "The remaining notes are on the crystal's structure and ground state.", "The gap in r²SCAN is typically 20 to 30% too narrow, by our tests."], "caution": "Some of these results are doubtful; see the notes after them.", "structure": {"cell": {"a": 6.497, "b": 6.488, "c": 7.643, "alpha": 73.1, "beta": 89.69, "gamma": 81.3}, "sites": [["Y", "2i", 0.2651, 0.4768, 0.3869], ["Y", "2i", 0.271, 0.4629, 0.8827], ["Y", "2i", 0.462, 0.9944, 0.2516], ["Bi", "1a", 0, 0, 0], ["Bi", "1b", 0, 0, 0.5], ["O", "2i", 0.0672, 0.6517, 0.6206], ["O", "2i", 0.0741, 0.6708, 0.0366], ["O", "2i", 0.1209, 0.9013, 0.2754], ["O", "2i", 0.2964, 0.0712, 0.5145], ["O", "2i", 0.2996, 0.0759, 0.9517], ["O", "2i", 0.4436, 0.3515, 0.1671], ["O", "2i", 0.4545, 0.3624, 0.6555]], "relaxed_in": "r²SCAN", "starting_structure": "a guess, made by putting other elements into another crystal's structure, and relaxing or resizing it with learned potentials"}, "values": {"host_band_gap_eV": 3.05, "stable_charges": null, "transition_levels": [{"charges": "+1/-1", "above_valence_band_eV": null, "below_conduction_band_eV": null}]}, "ground_state": {"method": "r²SCAN", "program": "our DFT code", "energy_above_hull_meV_per_atom": 0, "magnetic_order": "none"}, "notes_on_the_results": {"notes": ["VASP then ran HSE06 on two of the defect's structures and on the perfect cell, with the atoms held. Those are the states that were stable in r²SCAN or might become so, and the hybrid hasn't tested any other charge. The valence-band top is the perfect cell's highest level, moved by r²SCAN's step from its k-point to the true top, and the gap of 3.0 eV is HSE06's by our DFT code. These values leave out spin–orbit coupling, which widens the ground state's gap by 0.04 eV.", "As the Fermi level rises through the gap, the defect's charge seems to go from +1 to −1. (+1/−1) isn't settled: at a charge of 0, the search for a trapped electron found only one that has at most a quarter of its orbital on any one atom, and whose depth this method can't give. Such a carrier can still be a small polaron that one atom shares with its neighbours. By r²SCAN or r²SCAN+rVV10, with the self-interaction taken out, most that we examined had over two thirds of their orbital on seven atoms. Whatever that state's energy, the charges +1 and −1 cross 2.00 eV above the valence-band top and 1.05 eV below the conduction-band bottom, so the donor level is at least that deep. The charge of −1 may not be stable at all, since the state at a charge of 0 may lie lower.", "Counting from the valence-band top, the study from r²SCAN's energies, in the same gap, has (+1/−1) unsettled at 2.10 eV.", "At a charge of +1, it has 1 O at 1.03 Å. At a charge of −1, it has 1 O at 0.99 Å, and one O atom has moved 1.0 Å towards it.", "The remaining notes are on the crystal's structure and ground state.", "Learned potentials relaxed some other structures of this formula and put them higher, and DFT didn't calculate them, so one may still be lower."], "on_the_method": {"known_error": "This sort of defect wasn't checked systematically, but donors' levels deeper than 0.1 eV were 0.3 eV from measured ones on average, and anion vacancies' 0.5 eV."}}, "run_times": {"this_property": ["Our DFT code, r²SCAN single point (22 atoms, 36 k-points): 11 s on 4 vCPUs (AMD EPYC).", "Our DFT code, HSE06 single point with band energies (22 atoms, 36 k-points, bands at 1 k-point): 3.3 min on 16 vCPUs (AMD EPYC).", "Our DFT code, r²SCAN single point with band energies (22 atoms, 75 k-points, bands at 4 k-points): 8 s on 16 vCPUs (AMD EPYC).", "Our DFT code, r²SCAN DFPT Γ-point phonons, permittivity and Born charges with their ground state (22 atoms, 60 k-points, further k-points of its own for the field's response): 93 s on 16 vCPUs (AMD EPYC).", "pydefect, finite-size charge corrections, 20 runs: 2 to 4 s each on 4 vCPUs, summing to 54 s.", "Its runs, timed or not, include those on the perfect crystal, and the semilocal search for the defect's structures."]}}